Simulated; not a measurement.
{"formula": "MgMn3(P2O7)2", "space_group": "P2_1/c", "property": "magnetic ground state among collinear orders", "method": {"name": "r²SCAN+U (U = 1.7 eV on Mn)", "program": "dft", "known_error": "On oxides and halides with a U in our tests, it told rightly whether a magnet has a net moment or is an antiferromagnet in 158 of 184, missed measured ordered moments by 0.3 μB on average, and gave an order to 10 of 11 that really have none. Its competing phases and elements may have used any of our builds. Put on one zero, their energies agreed within 0.13 meV per atom in nine of ten, but about one magnetic run in fifty ended in another state."}, "notes": ["The moments are spins alone, and a site's is that within a sphere whose radius is about 0.4 of its atom's shortest bond.", "A label such as Mn1 counts that element's sites, in the structure's order.", "In our tests on oxides of divalent Mn or Ni, the gap in r²SCAN with a U was mostly too narrow, by up to 1.8 eV."], "caution": "Some of these results are doubtful; see the notes after them.", "values": {"magnetic_order": "ferrimagnetic", "kind_of_order_is_decided_in_this_method": false, "net_moment_μB_per_formula_unit": 5.0, "magnetisation_T": 0.23, "site_moments_μB": {"Mn1": -4.22, "Mn2": 4.21, "O6": 0.04}, "list_of_orders": [{"order": "the ground state's order (spins opposed in all of the Mn1–Mn2 pairs at 3.12 Å, none of the Mn2–Mn2 pairs at 3.23 Å, all of the Mn1–Mn2 pairs at 4.83 Å and none of the Mn2–Mn2 pairs at 5.13 Å)", "energy_meV_per_magnetic_atom": -8.4}, {"order": "spins opposed in all of the Mn1–Mn2 pairs at 3.12 Å, all of the Mn2–Mn2 pairs at 3.23 Å, half of the Mn1–Mn2 pairs at 4.83 Å and all of the Mn2–Mn2 pairs at 5.13 Å", "energy_meV_per_magnetic_atom": -8.3}, {"order": "spins opposed in all of the Mn1–Mn2 pairs at 3.12 Å, none of the Mn2–Mn2 pairs at 3.23 Å, all of the Mn1–Mn2 pairs at 4.83 Å and all of the Mn2–Mn2 pairs at 5.13 Å", "energy_meV_per_magnetic_atom": -8.2}, {"order": "parallel spins", "energy_meV_per_magnetic_atom": 0}]}, "structure": {"cell": {"a": 7.426, "b": 7.406, "c": 9.84, "beta": 113.52}, "sites": [["Mg", "2a", 0, 0, 0], ["Mn", "2b", 0.5, 0, 0], ["Mn", "4e", 0.3105, 0.1231, 0.4784], ["P", "4e", 0.0882, 0.1001, 0.6973], ["P", "4e", 0.3553, 0.7039, 0.1824], ["O", "4e", 0.1204, 0.5599, 0.8279], ["O", "4e", 0.1222, 0.2497, 0.6047], ["O", "4e", 0.1619, 0.5838, 0.1484], ["O", "4e", 0.2132, 0.1214, 0.8651], ["O", "4e", 0.2817, 0.6198, 0.6002], ["O", "4e", 0.4744, 0.5978, 0.1148], ["O", "4e", 0.4593, 0.7144, 0.3501]], "relaxed_in": "r²SCAN+U (U = 1.7 eV on Mn)", "starting_structure": "a calculated one from the Materials Project"}, "ground_state": {"method": "r²SCAN+U", "program": "dft", "energy_above_hull_meV_per_atom": 59}, "notes_on_the_results": {"notes": ["By their coarse meshes of k-points, the list's energies can be several meV off.", "The magnetic order is undecided, since the lowest states are too close to rank with confidence. One of them has opposed spins and no net moment, and the values are for another. Spins are opposed in all of the Mn1–Mn2 pairs at 3.09 Å and in none of the Mn2–Mn2 pairs at 3.24 Å.", "This is the lowest state found from 19 collinear starts. The list's distances and energies, per Mn, are from rougher runs with fewer k-points, on the structure relaxed from parallel spins. With the two compared states relaxed and with the full k-points, this state lies 9.1 meV per Mn below parallel spins. The gap depends on the order: in r²SCAN+U and on the same k-points, another state, with opposed spins and no net moment, has a gap that is 0.06 eV wider. The list leaves out further states, from −8.0 up."]}}